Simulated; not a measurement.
{"formula": "MgCN2", "space_group": "R-3m", "property": "barrier to an ion's migration", "of": {"ion": "Mg", "charge": 2, "mechanism": "vacancy", "path": "the easiest that leads in all three directions"}, "method": {"name": "r²SCAN in a supercell, on paths from nudged elastic bands in the learned potential PET-MAD", "program": "The DFT code, with UPET 0.3.1 and ASE 3.30 for the paths", "known_error": "For doubly charged ions in crystals without moments we have compared only four barriers with measurements, which plain r²SCAN missed by 0.1 to 0.3 eV, three of them too low; the highest of those barriers is about 2.7 eV."}, "notes": ["The barrier is the least energy, above the lowest form of one isolated vacancy, at which the hops that were found join into one network in three directions. The energy to make the vacancy, its binding to other defects, and zero-point motion are left out.", "The supercell has 64 atoms and repeats every 8.9 Å, with the crystal's lattice held. The vacancy is made by removing Mg²⁺, against a uniform background charge, so no polaron goes with it.", "The potential's own values and the size corrections come from structures that the learned potential PET-MAD relaxed and DFT didn't. The potential was trained on r²SCAN, and has no notion of charge.", "Each energy has its own size correction, for the strain between the defect and its periodic copies, which the potential finds in a cell of 256 atoms. By a sum over point charges, the charge's interaction with its copies makes the barrier too high by about 1.6 eV divided by the static permittivity, which wasn't calculated.", "Fixed settings of the search for hops, unless a run says otherwise: BFGS relaxes the defect's forms to 0.015 eV/Å or for 150 steps, whichever comes first. A band starts with 5 to 9 images between its ends, and has springs of 1 eV/Å² and the improved tangent. FIRE moves it to 0.3 eV/Å or for 25 steps, and then, with its top image climbing and looser limits for the others, to 0.04 eV/Å or for 80 steps. A band that passes a resting place is split there. A top image that hasn't settled is then moved on its own, by BFGS. A hop is given up if its ends relax to other places, if over 0.12 eV/Å is left on its top image, or if an atom jumps over 2.2 Å between images. In a larger cell BFGS relaxes each form and saddle to 0.01 eV/Å or for 110 steps, with a saddle kept from moving along its band. Any band still running 120 minutes into the search is stopped, and so is any relaxation at 180 minutes.", "Fixed settings of DFT's correction of a hop: it takes up to 10 quasi-Newton steps, which start from the potential's force constants and move no atom over 0.2 Å. They end once the next is predicted to change the energy by under 0.02 eV, or 0.06 after the last that is allowed, and that change is added. A saddle whose first forces reach 0.15 eV/Å (rms) is also tested by a step off it, if any step is left.", "The remaining notes are on the crystal's structure and ground state.", "The gap in r²SCAN is typically 20 to 30% too narrow, by our tests."], "caution": "Some of these results are doubtful; see the notes after them.", "values": {"barrier_in_all_three_directions_eV": 3.77, "hops_calculated_in_DFT": [{"between": "two Mg sites", "length_Å": 5.07, "direction": "along ⟨−1 1 1⟩", "saddle_above_the_lowest_form_eV": 3.77}], "neighbours_of_the_moving_ion": {"at_the_limiting_saddle": "3 C at 2.09 to 2.29 Å and 5 N at 2.17 to 2.35 Å", "nearest_other_atom_there": "N at 2.82 Å", "nearest_C_there_had_they_not_moved": "1.76 to 2.20 Å", "nearest_C_when_it_is_on_its_lattice_site": "6 at 3.02 Å"}, "size_correction_in_the_barrier_eV": -0.04, "by_the_learned_potential_alone": {"barrier_in_all_three_directions_eV": 3.63, "energies_along_the_limiting_hop_without_size_correction_eV": [0.0, 0.59, 1.77, 2.78, 3.46, 3.67, 3.47, 2.73, 1.84, 0.61, 0.0], "limiting_hop_bows_by_Å": 0.7}}, "structure": {"cell": {"a": 3.264, "c": 14.125}, "sites": [["Mg", "3a", 0, 0, 0], ["C", "3b", 0, 0, 0.5], ["N", "6c", 0, 0, 0.4134]], "relaxed_in": "r²SCAN", "starting_structure": "a calculated one from the Materials Project"}, "ground_state": {"method": "r²SCAN", "program": "dft", "energy_above_hull_meV_per_atom": 0, "magnetic_order": "none"}, "notes_on_the_results": {"notes": ["For the vacancy, DFT's energy is that of a structure which the potential relaxed and DFT didn't, since DFT's forces on it were already small.", "On the potential's vacancy and saddle, r²SCAN found forces of 0.14 eV/Å (rms). Relaxing the saddle in r²SCAN moved atoms by up to 0.07 Å. That took 1 step for the saddle.", "The easiest path, which crosses the crystal in the ab plane, takes 1.28 eV, by a calculation that rests partly on structures which only the potential relaxed.", "The potential's own barrier is rough, as any over 3 eV is, since a potential learns few cells that are so squeezed.", "In the supercell the potential has 1.32 eV for the saddle that limits its own easiest path, and on the same structures, with no atom moved, a second potential, PET-OMat, has 1.39 eV.", "The search follows a limited number of forms and hops, and can miss a lower path. Of 3 candidate hops, 2 were followed to a saddle.", "The remaining notes are on the crystal's structure and ground state.", "Learned potentials relaxed some other structures of this formula and put them higher, and DFT didn't calculate them, so one may still be lower."]}, "run_times": {"this_property": ["The learned potential PET-MAD, relaxations and nudged elastic bands for a vacancy's hops (63 atoms, at least 2 paths, minima and saddles relaxed again with 255 atoms): 4.1 min on 16 vCPUs (AMD EPYC).", "The learned potential PET-MAD, finite-difference Hessian to precondition DFT's steps, 2 runs (63 atoms): 40 to 57 s each on 4 vCPUs.", "r²SCAN single point, 4 runs (63 atoms, 1 k-point, charged cell): 6 to 12 s each on 4 vCPUs (AMD EPYC), summing to 30 s.", "Together these used 74 vCPU-minutes."]}}